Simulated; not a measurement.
{"property": "adsorption energy", "adsorbate": "Ta(NMe2)5", "adsorbate_name": "pentakis(dimethylamido)tantalum", "adsorbate_formula": "C10H30N5Ta", "surface": "bare monoclinic HfO₂(001)", "series": ["Adsorption of Ta(NMe2)5 on monoclinic HfO₂(001), changing how the surface is ended"], "definition": "The energy of the slab with one adsorbate, less those of the relaxed clean slab and the free adsorbate, so that a negative one means binding. It has no zero-point, thermal or spin–orbit term.", "method": "Plane-wave PAW DFT, with a dipole correction and Gaussian smearing of 0.01 eV, extrapolated to none. r²SCAN+rVV10 relaxed the slabs at a cutoff of 570 eV with the Γ point. rev-vdW-DF2, RPBE-D3, HSE06-D3 and ωB97M-V are self-consistent single points on those structures, at 510 eV (570 for ωB97M-V). D3 is the dftd3 library's, with zero damping for RPBE and Becke–Johnson damping for HSE06. The free adsorbate is in a box, at Γ, relaxed from a conformer that the learned potential OrbMol chose. The DFT code's cutoffs are the middle of a smooth edge, and its single points have its search for lower electronic states. The slab's runs have no spin, and that with the adsorbate was tested for a magnetic state.", "slab": "The slab was cut from the bulk crystal, with 4 trilayers, of which the lowest is held. Its back is bare and relaxed. Its cell has 64 O and 32 Hf, and one adsorbate on one side, which is 0.95 per nm².", "search": "The learned potential PET-MAD with D3 and another learned potential proposed poses from 240 starts and 48 further moves. DFT took a few steps in 10 trials, and went on to relax 2. The search was for the whole molecule, and didn't look for its reactions, whose products may lie much lower. Starts were put in contact, so a barrier may lie between the gas and a structure here.", "known_errors": "Against 25 measured energies of small molecules on bare MgO, TiO₂ and ZnO, r²SCAN+rVV10 passed our check. It missed them by 0.12 eV on average (20% of their mean), always binding too strongly, and changes between like cases by 0.08 eV (23%). The other methods' errors in the energies were 9% in rev-vdW-DF2, 17% in RPBE-D3, 24% in HSE06-D3 and 19% in ωB97M-V. None of those adsorbates had Ta, so this case counts as unchecked. In 76 adsorptions of molecules on silicon and, less often, its oxide and nitride, mostly weak ones, the mean differences from our values corrected to CCSD(T) were 8% (0.05 eV) for r²SCAN+rVV10, 10% for rev-vdW-DF2, 12% for ωB97M-V, 15% for RPBE-D3 and 17% for HSE06-D3. In 70 random cases, two searches that were at least as thorough as this one differed by over 0.05 eV in five (by up to 1.2 eV, or about 50%), and in a sixth only one of them found a minimum with the molecule whole. So a lower structure is missed in a few per cent or more. In 25 cases, 1.3 to 2 times the area moved the energy by 0.02 eV on average (1%), and 0.19 at most. In 27 cases on nine crystalline faces, a slab half as thick again moved it by 0.01 eV on average (1%) and 0.08 at most, but on rutile TiO₂(110) the thickness moved it by up to 0.3 eV (12%).", "notes": ["Relaxed again without the adsorbate, the slab ended 0.36 eV below its first form in r²SCAN+rVV10, and the energies count from that lower one. The search was then made again on the lowered slab, and its counts are of that second one."], "doubts": ["Some of these results are doubtful; see the notes after them."], "adsorption_energy_eV": {"r²SCAN+rVV10": -2.67, "rev-vdW-DF2": -2.08, "RPBE-D3": -2.03, "HSE06-D3": -2.83, "ωB97M-V": -2.91}, "agreement": "The 5 functionals agree on the sign. They span 0.88 eV, or 33% of r²SCAN+rVV10's value.", "lower_product_from_another_start": {"about": "So in r²SCAN+rVV10 the whole adsorbate is at best metastable. The barrier to this wasn't calculated and may be high, and other products may lie lower.", "binding": "It is split into C8H24N4Ta (bonded to the surface's Hf and O) and C2H6N (bonded to the surface's Hf). Within the adsorbate 1 Ta–N bond opened.", "energy_from_the_same_zero_eV": {"r²SCAN+rVV10": -3.04, "rev-vdW-DF2": -2.36, "RPBE-D3": -2.33, "HSE06-D3": -3.17, "ωB97M-V": -3.41}}, "in_r²SCAN+rVV10": {"geometry": {"about": "A bond here is a distance within 0.4 Å of the sum of two covalent radii, or 0.3 Å with H.", "binding": "1 of its N is bonded to 1 Hf of the surface; its Ta is bonded to 1 O of the surface; 1 of its C is bonded to 1 Hf of the surface; 2 of its H are each bonded to 1 Hf of the surface.", "bonds_to_the_surface": {"adsorbate N (which had bonds to 2 C and 1 Ta) to surface Hf (which had bonds to 5 O)": {"ang": [2.17], "bond_index_ICOBI": [0.65]}, "adsorbate Ta (which had bonds to 5 N) to surface O (which had bonds to 2 Hf)": {"ang": [2.18], "bond_index_ICOBI": [0.45]}, "adsorbate C (which had bonds to 3 H and 1 N) to surface Hf (which had bonds to 5 O)": {"ang": [2.66], "bond_index_ICOBI": [0.15]}, "adsorbate H (which had bonds to 1 C) to surface Hf (which had bonds to 5 O)": {"ang": [2.29, 2.3], "bond_index_ICOBI": [0.05, 0.06]}}, "height_of_its_lowest_C_over_the_outermost_O_ang": 1.46, "its_most_changed_bonds_free_and_adsorbed_ang": {"Ta–N": [[2.026, 2.517], [2.042, 2.071], [1.985, 2.008], [2.042, 2.039]], "C–N": [[1.444, 1.473], [1.448, 1.476], [1.445, 1.428], [1.444, 1.461]], "C–H": [[1.101, 1.125], [1.088, 1.106], [1.102, 1.084], [1.101, 1.086]]}, "angles_free_and_adsorbed_deg": {"at its bonded N": [[111.0, 121.7, 127.1], [108.2, 108.6, 116.2]]}, "largest_move_in_the_slab_but_for_H_ang": {"O": 0.38}, "shortest_distance_to_its_periodic_images_ang": 3.09}, "parts_of_the_energy_eV": {"straining_the_slab": 0.88, "straining_the_adsorbate": 2.61, "between_its_periodic_images_without_the_slab": -0.08, "joining_the_two_in_those_shapes": -6.08}, "rVV10's_term_within_the_whole_eV": -1.19, "bader_charges_e": {"net_on_the_adsorbate's_atoms": 0.14, "at_its_closest_bonds_before_and_after": {"adsorbate N (which had bonds to 2 C and 1 Ta)": [-1.22, -1.28], "adsorbate Ta (which had bonds to 5 N)": [2.64, 2.71], "surface O (which had bonds to 2 Hf)": [-1.25, -1.34], "adsorbate C (which had bonds to 3 H and 1 N)": [0.4, 0.33]}}, "dipole_of_the_free_adsorbate_debye": 0.68, "shift_of_the_vacuum_level_on_adsorption_eV": -1.31, "other_relaxed_structures": [{"binding": "1 of its N is bonded to 1 Hf of the surface; its Ta is bonded to 1 O of the surface; 1 of its C is bonded to 1 Hf of the surface; 2 of its H are each bonded to 1 Hf of the surface.", "closest_bonds": ["adsorbate N (which had bonds to 2 C and 1 Ta) to surface Hf (which had bonds to 5 O), 2.22 Å", "adsorbate Ta (which had bonds to 5 N) to surface O (which had bonds to 2 Hf), 2.14 Å"], "energy_from_the_same_zero_eV": -2.52}, {"binding": "1 of its N is bonded to 1 Hf of the surface; 1 of its H is bonded to 1 Hf of the surface.", "closest_bonds": ["adsorbate N (which had bonds to 2 C and 1 Ta) to surface Hf (which had bonds to 5 O), 2.31 Å", "adsorbate H (which had bonds to 1 C) to surface Hf (which had bonds to 5 O), 2.23 Å"], "energy_from_the_same_zero_eV": -2.15}], "structure": {"about": "In Å, from the slab's nearest atom, with z along the outward normal.", "cell_ang": [[10.179, 0.0, 0.0], [0.0, 10.368, 0.0], [0.0, 0.0, 34.0]], "adsorbate": ["Ta -1.34 0.98 3.06", "C 1.87 0.64 2.34", "N 0.67 -0.17 2.06", "C 0.93 -1.54 2.52", "H 2.74 0.22 1.84", "H 1.73 1.67 2.00", "H 2.09 0.69 3.41", "H 0.15 -2.22 2.18", "H 0.96 -1.59 3.62", "H 1.89 -1.90 2.16", "C -0.35 3.29 4.84", "N -0.33 2.70 3.50", "C 0.27 3.66 2.61", "H 0.67 3.46 5.21", "H -0.88 2.65 5.54", "H -0.85 4.27 4.82", "H 0.27 3.26 1.59", "H 1.32 3.86 2.87", "H -0.27 4.62 2.62", "C -3.77 -0.64 2.04", "N -2.56 -0.67 2.80", "C -2.32 -2.03 3.24", "H -4.05 0.42 1.87", "H -4.62 -1.14 2.53", "H -3.60 -1.19 1.08", "H -3.19 -2.42 3.79", "H -1.45 -2.08 3.88", "H -2.16 -2.70 2.39", "C 0.46 0.35 5.51", "N -0.83 0.25 4.86", "C -1.79 -0.28 5.81", "H 1.14 0.98 4.95", "H 0.92 -0.64 5.64", "H 0.35 0.78 6.52", "H -1.95 0.42 6.64", "H -2.76 -0.47 5.34", "H -1.44 -1.23 6.24", "C -4.29 1.43 4.07", "N -3.06 1.96 3.48", "C -3.22 3.41 3.41", "H -4.48 1.93 5.04", "H -5.16 1.64 3.43", "H -4.23 0.36 4.25", "H -2.40 3.88 2.90", "H -4.14 3.65 2.87", "H -3.32 3.83 4.42"], "nearest_atoms_of_the_slab": ["Hf 0.00 0.00 0.00", "O -1.09 1.50 0.96", "O 3.75 -1.19 0.50", "O -1.50 -1.23 0.38", "Hf -5.04 0.10 -0.17", "O 2.20 4.02 0.41", "O 4.33 1.63 0.72", "O -3.00 3.93 0.42", "O -0.50 -4.14 0.62", "Hf 0.74 5.12 -0.36", "O 1.57 1.30 -0.81", "O -3.46 1.27 -0.92", "Hf 3.12 2.58 -0.51", "O -4.99 -1.56 -1.61", "O -0.31 3.62 -1.38", "Hf -1.40 -2.86 -0.66", "Hf -1.98 2.58 -0.52", "O -3.15 -3.84 -0.97", "Hf 3.72 -2.81 -0.59", "Hf -4.39 5.09 -0.39", "O -5.57 -4.14 0.63", "O 1.95 -3.77 -0.91", "O 0.12 -1.55 -1.54", "O -2.32 -1.96 -2.41"]}}, "orbital_levels_from_the_vacuum_eV": {"about": "A thin slab's edges differ from a thick crystal's, and may be those of either face. An empty level within 1.2 eV of the vacuum is left out.", "r²SCAN+rVV10": {"free_adsorbate": {"highest_filled": -4.47}, "clean_slab_on_the_mesh": {"highest_filled": -7.7, "lowest_empty": -3.45}, "with_the_adsorbate_on_the_mesh": {"highest_filled": -4.52, "lowest_empty": -2.14, "shares_of_those_on_the_adsorbate": [0.98, 0.0]}}, "HSE06": {"free_adsorbate": {"highest_filled": -5.08}, "clean_slab_on_the_mesh": {"highest_filled": -8.44, "lowest_empty": -3.09}, "with_the_adsorbate_on_the_mesh": {"highest_filled": -5.07, "lowest_empty": -1.84, "shares_of_those_on_the_adsorbate": [0.98, 0.0]}}}, "notes_on_the_results": {"doubts": ["It counts as whole, but has 1 Ta–N bond stretched by over 18%, and so has gone part of the way to a reaction.", "The clean slab wasn't at its lowest form, and may have lower ones still."]}, "runs_below": "They are those on the slab with its adsorbate, and any that ran out of memory. The references' had like inputs, and are left out with their warnings. The first steps were stopped after six on purpose, which the DFT code can call a failure.", "run_times": ["run in the DFT code that needed more memory, 4 runs: 96 to 2,504 s each on 8 vCPUs (AMD EPYC, Intel Xeon).", "relaxations with a learned potential, and not DFT, 2 runs (142 atoms): 70 s each on one shared H100.", "search for poses with the learned potential PET-MAD-S 1.6.0 and D3, 2 runs (142 atoms): 2,280 to 2,947 s each on 16 vCPUs (AMD EPYC).", "r²SCAN+rVV10 first steps from several poses in the DFT code, 7 runs (142 atoms): 199 to 941 s each on 8 vCPUs (AMD EPYC, Intel Xeon).", "r²SCAN+rVV10 relaxation, 6 runs (142 atoms): 190 to 1,500 s each on 8 vCPUs (AMD EPYC, Intel Xeon).", "r²SCAN+rVV10 single point, 6 runs (142 atoms): 242 to 1,087 s each on 8 vCPUs (AMD EPYC, Intel Xeon).", "rev-vdW-DF2 and RPBE single points, 2 runs (142 atoms): 88 to 129 s each on 8 vCPUs (Intel Xeon).", "HSE06 single point, 2 runs (142 atoms): 701 to 1,245 s each on 8 vCPUs (AMD EPYC, Intel Xeon).", "ωB97M-V single point, 2 runs (142 atoms): 3,420 to 3,567 s each on 16 vCPUs (Intel Xeon)."]}